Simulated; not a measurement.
{"formula": "BaCa3Pd", "space_group": "Cm", "property": "Bader charges", "method": {"name": "r²SCAN, with Bader's analysis of the density", "program": "our DFT code", "known_error": "In our tests on over 100 crystals, our DFT code's and VASP's mean charges of an element differed by 0.01 e in the median, and by about 0.3 e at most, in perchlorates, where our DFT code's match a calculation with all the electrons."}, "notes": ["Sites are numbered by element in the order of the structure's list, and are given only where an element's atoms differ by 0.05 e or more.", "A Bader charge is not an oxidation state: in a salt it's usually smaller, and in an alloy it also counts how the atoms share the space.", "Our own script averages the atoms' charges, and gives any maximum of the density on a bond between two like atoms of a non-metal or metalloid to those atoms.", "Electrons between the atoms, as in an electride, count as an atom's unless the density has a maximum there.", "The remaining notes are on the crystal's structure and ground state.", "r²SCAN can give a metal moments that are too large, or that the real one lacks, and can choose the wrong order."], "caution": "The crystal's structure or ground state is in some doubt; see the notes after the results.", "values": {"mean_charges_e": {"Ba": 0.65, "Ca": 0.81, "Pd": -3.07}, "charges_of_unlike_sites_e": {"Ba1": 0.76, "Ba2": 0.54, "Ca1": 0.3, "Ca2": 1.02, "Ca3": 0.79, "Ca4": 0.96, "Pd1": -3.33, "Pd2": -2.81}, "mean_basin_volumes_Å3": {"Ba": 45.6, "Ca": 29.8, "Pd": 65.1}}, "structure": {"cell": {"a": 14.268, "b": 8.313, "c": 7.12, "beta": 108.62}, "sites": [["Ba", "2a", 0, 0, 0], ["Ba", "2a", 0.2542, 0, 0.5426], ["Ca", "2a", 0.5069, 0, 0.0268], ["Ca", "2a", 0.745, 0, 0.5135], ["Ca", "4b", 0.2545, 0.2697, 0.0325], ["Ca", "4b", 0.5029, 0.2389, 0.5154], ["Pd", "2a", 0.6241, 0, 0.7694], ["Pd", "2a", 0.8846, 0, 0.3018]], "relaxed_in": "r²SCAN", "starting_structure": "a calculated one from the Alexandria database"}, "ground_state": {"method": "r²SCAN", "program": "our DFT code", "energy_above_hull_meV_per_atom": 37, "magnetic_order": "ferromagnetic", "kind_of_order_is_decided_in_this_method": false}, "notes_on_the_results": {"notes": ["The remaining notes are on the crystal's structure and ground state.", "The magnetic order is undecided, since no order with opposed spins was tried."]}, "run_times": {"this_property": ["Our DFT code, r²SCAN single point with Bader charges, 2 runs (10 atoms, 216 k-points, spin-polarised): 4.5 to 6.5 min each on 16 vCPUs (Intel Xeon)."]}}